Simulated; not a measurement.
{"formula": "SrCuSb", "space_group": "I4_1md", "property": "orbital make-up of the electronic states", "method": {"name": "r²SCAN+rVV10, with Löwdin's projections of the states", "program": "our DFT code", "known_error": "In our tests on 61 crystals, our DFT code and VASP agreed within 0.05 eV on a centre and 1 point on a share nine times in ten, but another choice of orbitals often changes a share by 10 to 60% of itself, and typically moves a centre by 0.1 eV, or by 0.3 for an early metal's d and 0.7 for a metal's p."}, "notes": ["Our DFT code projects the states on free atoms' orbitals, made orthogonal by Löwdin's method, and our own script averages over energy, so counts and shares are approximate.", "A shell's centre is the mean energy of the middle 80% of its filled states, over all its element's atoms, and its marks are the means around their 10% and 90% points. Its count includes its share of the bonds, so a formally empty shell has one too.", "Energies are from the Fermi level, and states are counted down to −12 eV, or −17 for Sb 5s and Sb 5p. A shell may have gaps between its marks, so its centre is a mean and needn't be a level. Weight in a distant band can pull a mark far out, and the centre too.", "Densities of states are of both spins, and are converged to about 5%, except beside narrow peaks and in dips. Those at the Fermi level are averaged over about 0.1 eV, so beside a steep edge they take in its tail.", "The rest of the states lies in shells that aren't named, such as most elements' outer s, or in no orbital, as between the atoms. Most metals' empty p shells aren't projected on, so their neighbours' counts and shares take in part of that weight.", "The empty d shell of Sr is projected on for the shares, and not for the counts.", "The d shell of Sr is wide enough to take in part of the neighbours' states, so its weight at the Fermi level can be too high.", "These states are calculated without spin–orbit coupling, which would split Sb 5p."], "caution": "The crystal's structure or ground state is in some doubt; see the notes after the results.", "structure": {"cell": {"a": 4.479, "c": 15.462}, "sites": [["Sr", "4a", 0, 0, 0], ["Cu", "4a", 0, 0, 0.416], ["Sb", "4a", 0, 0, 0.5832]], "relaxed_in": "r²SCAN+rVV10", "starting_structure": "a calculated one from the Alexandria database"}, "values": {"filled_shells": {"Cu 3d": {"electrons_per_atom": 9.8, "centre_eV": -3.06, "lower_mark_eV": -3.7, "upper_mark_eV": -2.2}, "Sb 5s": {"electrons_per_atom": 1.7, "centre_eV": -9.59, "lower_mark_eV": -10.1, "upper_mark_eV": -6.4}, "Sb 5p": {"electrons_per_atom": 4.6, "centre_eV": -2.58, "lower_mark_eV": -4.7, "upper_mark_eV": -0.8}}, "states_at_the_fermi_level_per_eV_per_atom": 0.17, "mean_states_per_eV_per_atom_in_ranges_from_the_fermi_level": {"−1.5 to 0 eV": 0.46, "−0.3 to 0 eV": 0.19, "0 to 0.3 eV": 0.18, "0 to 1.5 eV": 0.33}, "shares_at_the_fermi_level_percent": {"Sr 4d": 42, "Sb 5p": 29, "Cu 3d": 8, "the rest": 21}, "states_at_the_fermi_level_per_eV_per_atom_of_its_element": {"Sr 4d": 0.22, "Cu 3d": 0.042, "Sb 5s": 0.001, "Sb 5p": 0.15}}, "ground_state": {"method": "r²SCAN+rVV10", "program": "our DFT code", "energy_above_hull_meV_per_atom": 59, "magnetic_order": "none"}, "notes_on_the_results": {"notes": ["Within 1.5 eV of the Fermi level the density of states, per eV and atom and averaged over about 0.1 eV, is highest (0.93) at −1.45 eV. Within 1.5 eV of the Fermi level it is lowest (0.14) at −0.05 eV.", "The remaining notes are on the crystal's structure and ground state.", "The crystal lies 59 meV per atom above another structure of this formula, one from the Materials Project in space group P6_3/mmc.", "The ground state's bands, in r²SCAN+rVV10, touch or overlap only slightly, and that functional can close a real gap."]}, "run_times": {"this_property": ["Our DFT code, r²SCAN+rVV10 single point with density of states, 2 runs (6 atoms, 8×8×8 k-mesh, 15×15×15 k-mesh for the density of states): 65 to 75 s each on 16 vCPUs (Intel Xeon).", "Of these, the runs added for the analysis of the shells (methods run: r²SCAN+rVV10) used 17 vCPU-minutes.", "Of these, the runs added for the analysis of the Fermi level (methods run: r²SCAN+rVV10) used 20 vCPU-minutes.", "A calculation may also rest on runs that weren't added for it."]}}